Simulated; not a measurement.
{"material": "amorphous SiO₂/largely crystalline HfO₂ with an oxide layer of 75% P and 25% Li", "family": "dipole layers between amorphous silica and largely crystalline hafnia", "design": {"dopant": "Li", "codopant": "P", "share": 75}, "added_cations_1e14_per_cm2": {"Li": 1.81, "P": 5.44}, "method": "Learned potentials made this structure. NEP89 quenched the two films, and PET-MAD relaxed them, and then, with every mass set to 25 u, melted the middle of the stack at 5000 K, held it at 3200 K for 4.5 ps, cooled it to 1400 K in 9 ps and then to 100 K, and relaxed it. r²SCAN at 500 eV (PAW, Γ point, dipole correction) then relaxed it for up to 12 steps, towards 0.12 eV/Å. Atoms tagged 0 stayed where the potentials put them, and those tagged 2 moved as one body. The undoped stacks' and crystalline oxides' values were calculated beforehand in the DFT code, with the same PAW files. A threshold shift is the vacuum step of a blank, which is the same stack with a layer of HfO₂, less this stack's. In trials with P alone, no chain of bonds joined the silica to the hafnia in 3 of 16 cells. The shift of such a cell is that of two separate faces with the oxide between them, and not of a bonded gate stack.", "check_against_measurements": "This method missed its check: for six elements, differences between mean shifts were 0.32 V off, where 0.25 was allowed and predicting no change gives 0.44. That supports a large change's direction, and not its size. The other quantities are unchecked. No measured shift was compared for Li. No measured shift was compared for P.", "limits": "There is no silicon channel, gate metal or fixed charge, and the layer was put at the interface by hand. The potentials have no explicit long-range electrostatics. PET-MAD's energies favour large dipoles more than r²SCAN's do, so it probably exaggerates differences between layers. The slab's free faces can set its gap. The melt's height is fixed by an assumed volume for each oxide, which the added thickness mostly repeats.", "note": "This is one small glass. Its step scatters from glass to glass by 0.6 to 1.2 V, depending on the layer, so only the mean of many is a prediction. A state's shares are as the DFT code divides it among the atoms, and another division would give other shares.", "zero_of_the_shifts": "The blank only adds HfO₂ to HfO₂, which should shift nothing, yet its vacuum step lies 0.26 ± 0.05 V from that of the stack with no layer, for an unknown cause. So the zero of these shifts is unsure by about that much, and those from the blank were mostly more negative than the measured ones.", "threshold_shift_of_all_cells_V": {"mean": -0.681, "standard_error": 0.123, "cells": 127, "mean_from_the_stack_with_no_layer": -0.417}, "r2SCAN": {"vacuum_step_hafnia_less_silica_eV": -2.49, "slab_gap_eV": 2.667, "highest_filled_state_shares": {"O": 0.93, "Si": 0.05, "Hf": 0.0, "P": 0.0, "Li": 0.02}, "lowest_empty_state_shares": {"O": 0.39, "Si": 0.0, "Hf": 0.61, "P": 0.0, "Li": 0.0}, "threshold_shift_V": 0.92, "largest_force_left_eV_per_angstrom": 0.071, "dopants": {"Li": {"effective_coordination_number": 2.79, "oxygen_bond_angstrom": 1.96, "share_of_its_oxygens_on_Si": 0.6, "share_of_its_oxygens_on_Hf": 0.2}, "P": {"effective_coordination_number": 3.93, "oxygen_bond_angstrom": 1.538, "share_of_its_oxygens_on_Si": 0.12, "share_of_its_oxygens_on_Hf": 0.79}}, "Si_O_Si_bridges": 45, "oxygens_on_one_Si": 6, "O_O_bonds": 0}, "structure_from_the_learned_potentials": {"cell_angstrom": [10.5, 10.5, 30.0], "elements": "O Si Si O O Si Si O O Si O O O O O O Si Si O O O O O Si O O O O O Si O O Si Si Si O O O O O Si O Si O O Si O Si O O O O O O Si Si Si O Si O Si O O O O O Si Si Si O O O O O O O Hf O O Hf Hf O Hf O Hf O O Hf O O O Hf O O Hf O Hf O O Hf O O O O Hf O O O Hf Hf O O O Hf O Hf O Hf O O O Hf O Hf O Hf O O O Hf O O Hf O O Hf O Hf O O O Hf O O O P O O O O O Li O O O P Li P O O O P O O O P P O", "tags": "011101101001001000001100111100000101100011010011010001100011010011011000122121121211212112122221111211222212211222212111211221121211122122112122111111111111111111111111", "positions_angstrom": [[3.617, 1.126, 7.57], [1.619, 1.218, 11.004], [8.209, 10.388, 12.112], [8.244, 0.626, 10.64], [2.63, 7.328, 5.744], [6.994, 5.976, 11.875], [2.521, 3.679, 12.674], [6.095, 4.151, 5.98], [7.497, 6.778, 13.198], [1.507, 3.139, 6.366], [9.418, 0.23, 6.197], [1.837, 8.387, 10.048], [2.141, 4.634, 6.127], [0.182, 6.115, 6.189], [5.988, 2.963, 10.396], [10.441, 2.784, 6.034], [6.279, 2.517, 6.171], [1.749, 6.162, 6.52], [7.219, 9.412, 7.049], [8.988, 1.961, 8.12], [2.021, 10.334, 11.773], [7.662, 1.672, 14.747], [2.459, 2.173, 5.47], [8.832, 9.543, 7.15], [6.479, 4.513, 12.424], [4.148, 8.723, 11.086], [0.408, 6.286, 10.871], [2.055, 7.695, 12.495], [9.32, 8.074, 6.754], [2.61, 7.685, 8.839], [4.846, 8.746, 6.51], [6.202, 2.205, 7.77], [6.778, 5.261, 6.971], [8.846, 7.682, 13.237], [9.443, 6.507, 7.125], [3.871, 3.925, 11.799], [9.282, 0.796, 13.003], [1.699, 2.822, 7.961], [9.465, 6.393, 8.757], [7.808, 2.2, 5.719], [0.987, 6.454, 12.348], [5.734, 6.671, 11.16], [3.26, 8.761, 6.287], [9.757, 3.981, 10.303], [5.09, 1.649, 5.454], [9.194, 1.832, 6.495], [2.847, 1.562, 10.018], [2.538, 8.827, 11.427], [9.324, 9.931, 8.649], [8.253, 6.02, 10.92], [3.969, 6.852, 9.153], [2.619, 8.9, 7.765], [6.53, 4.688, 8.471], [0.227, 1.134, 10.177], [5.411, 3.37, 11.852], [3.077, 2.262, 8.597], [6.088, 8.315, 7.416], [6.265, 6.781, 6.926], [9.627, 5.532, 10.145], [1.542, 2.503, 12.04], [3.602, 1.123, 5.939], [5.473, 2.157, 12.863], [8.343, 5.433, 6.626], [1.749, 6.509, 8.127], [8.867, 8.878, 12.136], [10.2, 6.81, 13.285], [5.746, 3.326, 8.848], [9.311, 0.883, 9.386], [5.003, 7.668, 10.151], [5.972, 8.356, 9.049], [3.092, 10.142, 5.437], [4.138, 3.494, 8.697], [4.151, 0.954, 19.353], [0.219, 8.019, 22.54], [0.268, 9.77, 24.495], [9.414, 9.508, 20.398], [1.634, 9.768, 23.02], [1.34, 6.379, 20.858], [1.548, 9.848, 20.781], [6.883, 2.761, 23.038], [7.643, 8.097, 20.215], [5.471, 1.016, 22.55], [4.725, 1.77, 17.318], [3.924, 8.654, 18.794], [9.474, 4.512, 24.13], [6.906, 6.349, 20.989], [8.326, 9.766, 24.56], [10.42, 10.256, 16.92], [6.514, 2.811, 20.939], [7.994, 4.511, 22.752], [4.204, 5.059, 15.084], [6.882, 6.262, 23.038], [3.069, 9.766, 24.554], [8.328, 6.266, 24.56], [1.633, 2.767, 23.017], [6.748, 9.86, 20.879], [5.03, 7.754, 17.436], [3.174, 0.33, 17.032], [9.439, 3.111, 13.877], [6.886, 9.763, 23.034], [8.759, 8.344, 14.739], [9.049, 8.762, 17.055], [5.512, 2.762, 24.51], [5.467, 4.511, 22.552], [1.632, 6.268, 23.02], [2.749, 8.018, 22.736], [9.228, 7.008, 19.429], [7.997, 8.013, 22.747], [9.473, 8.014, 24.13], [1.014, 4.454, 20.349], [6.896, 5.17, 18.74], [5.468, 8.007, 22.551], [8.327, 2.761, 24.563], [9.475, 1.015, 24.129], [5.513, 6.26, 24.511], [0.35, 8.045, 20.161], [0.217, 4.517, 22.538], [5.775, 0.838, 14.32], [0.758, 0.721, 18.542], [4.114, 5.491, 20.154], [0.27, 2.767, 24.496], [5.806, 1.018, 20.426], [1.537, 9.7, 15.676], [4.216, 4.515, 24.132], [5.512, 9.764, 24.501], [8.674, 5.274, 18.153], [6.538, 8.075, 18.701], [2.751, 1.016, 22.734], [4.7, 3.672, 18.725], [4.216, 8.014, 24.132], [9.948, 4.41, 19.35], [1.25, 2.536, 20.867], [10.45, 0.856, 20.419], [2.747, 4.52, 22.736], [0.269, 6.266, 24.496], [2.603, 10.02, 18.966], [0.222, 1.021, 22.538], [4.217, 1.014, 24.131], [5.187, 2.718, 15.395], [8.826, 1.859, 19.715], [8.0, 1.014, 22.743], [5.938, 4.679, 20.391], [3.07, 2.767, 24.547], [3.07, 6.269, 24.551], [8.709, 6.388, 16.435], [9.141, 1.691, 14.297], [5.702, 0.432, 16.317], [6.736, 7.905, 16.144], [3.24, 3.113, 16.609], [2.273, 4.563, 18.752], [1.666, 5.041, 12.81], [10.065, 3.204, 11.929], [6.626, 1.67, 18.562], [3.794, 8.59, 16.035], [2.941, 3.084, 14.143], [8.173, 1.909, 18.3], [7.429, 3.648, 14.089], [3.059, 9.897, 15.72], [8.696, 0.73, 17.53], [1.079, 8.692, 18.426], [8.377, 3.236, 17.584], [8.251, 7.838, 16.126], [3.718, 0.083, 14.531], [10.06, 1.043, 15.345], [6.824, 10.297, 12.927], [3.874, 3.645, 15.298], [3.751, 4.917, 18.748], [4.135, 5.957, 17.699]]}, "structure_after_r2SCAN": {"cell_angstrom": [10.5, 10.5, 30.0], "elements": "O Si Si O O Si Si O O Si O O O O O O Si Si O O O O O Si O O O O O Si O O Si Si Si O O O O O Si O Si O O Si O Si O O O O O O Si Si Si O Si O Si O O O O O Si Si Si O O O O O O O Hf O O Hf Hf O Hf O Hf O O Hf O O O Hf O O Hf O Hf O O Hf O O O O Hf O O O Hf Hf O O O Hf O Hf O Hf O O O Hf O Hf O Hf O O O Hf O O Hf O O Hf O Hf O O O Hf O O O P O O O O O Li O O O P Li P O O O P O O O P P O", "tags": "011101101001001000001100111100000101100011010011010001100011010011011000122121121211212112122221111211222212211222212111211221121211122122112122111111111111111111111111", "positions_angstrom": [[3.617, 1.126, 7.57], [1.661, 1.223, 11.013], [8.28, 10.476, 12.089], [8.272, 0.716, 10.632], [2.63, 7.328, 5.744], [7.043, 6.034, 11.876], [2.569, 3.741, 12.654], [6.095, 4.151, 5.98], [7.541, 6.893, 13.177], [1.507, 3.139, 6.366], [9.418, 0.23, 6.197], [1.854, 8.402, 10.051], [2.141, 4.634, 6.127], [0.182, 6.115, 6.189], [6.024, 3.004, 10.395], [10.441, 2.784, 6.034], [6.279, 2.517, 6.171], [1.749, 6.162, 6.52], [7.219, 9.412, 7.049], [8.988, 1.961, 8.12], [2.059, 10.343, 11.792], [7.794, 1.904, 14.669], [2.459, 2.173, 5.47], [8.832, 9.543, 7.15], [6.51, 4.58, 12.433], [4.17, 8.719, 11.09], [0.437, 6.307, 10.858], [2.086, 7.709, 12.492], [9.32, 8.074, 6.754], [2.61, 7.685, 8.839], [4.846, 8.746, 6.51], [6.202, 2.205, 7.77], [6.778, 5.261, 6.971], [8.894, 7.797, 13.159], [9.443, 6.507, 7.125], [3.9, 4.007, 11.756], [9.386, 0.845, 12.993], [1.699, 2.822, 7.961], [9.465, 6.393, 8.757], [7.808, 2.2, 5.719], [1.005, 6.488, 12.333], [5.789, 6.689, 11.13], [3.26, 8.761, 6.287], [9.859, 3.987, 10.184], [5.09, 1.649, 5.454], [9.194, 1.832, 6.495], [2.878, 1.553, 10.019], [2.564, 8.838, 11.423], [9.324, 9.931, 8.649], [8.327, 5.974, 10.966], [3.969, 6.852, 9.153], [2.619, 8.9, 7.765], [6.53, 4.688, 8.471], [0.26, 1.134, 10.195], [5.44, 3.458, 11.825], [3.077, 2.262, 8.597], [6.088, 8.315, 7.416], [6.265, 6.781, 6.926], [9.676, 5.533, 10.119], [1.624, 2.518, 12.055], [3.602, 1.123, 5.939], [5.489, 2.231, 12.818], [8.343, 5.433, 6.626], [1.749, 6.509, 8.127], [8.892, 8.953, 12.019], [10.219, 6.887, 13.262], [5.746, 3.326, 8.848], [9.341, 0.896, 9.372], [5.009, 7.668, 10.14], [5.972, 8.356, 9.049], [3.092, 10.142, 5.437], [4.138, 3.494, 8.697], [4.361, 1.566, 19.308], [0.389, 8.815, 22.507], [0.438, 10.566, 24.462], [9.592, 10.281, 20.36], [1.804, 10.564, 22.987], [1.52, 7.152, 20.83], [1.735, 10.586, 20.764], [7.053, 3.558, 23.006], [7.795, 8.878, 20.184], [5.641, 1.812, 22.517], [4.946, 2.226, 17.256], [4.041, 9.226, 18.785], [9.644, 5.308, 24.098], [7.04, 7.138, 20.959], [8.496, 10.562, 24.527], [10.612, 10.839, 16.928], [6.698, 3.597, 20.898], [8.164, 5.307, 22.719], [4.362, 5.336, 14.823], [7.052, 7.058, 23.005], [3.239, 10.562, 24.522], [8.498, 7.062, 24.527], [1.803, 3.563, 22.984], [6.932, 10.658, 20.859], [5.23, 8.413, 17.412], [3.309, 0.84, 16.987], [9.492, 3.275, 13.59], [7.056, 10.56, 23.001], [8.868, 8.641, 14.573], [9.194, 9.403, 16.844], [5.682, 3.558, 24.478], [5.637, 5.307, 22.519], [1.802, 7.064, 22.987], [2.919, 8.815, 22.703], [9.371, 7.751, 19.432], [8.167, 8.81, 22.714], [9.643, 8.81, 24.097], [1.32, 5.227, 20.267], [7.097, 5.908, 18.746], [5.638, 8.803, 22.519], [8.497, 3.557, 24.531], [9.645, 1.811, 24.096], [5.683, 7.056, 24.478], [0.479, 8.787, 20.153], [0.387, 5.313, 22.506], [5.92, 1.043, 14.301], [0.982, 1.422, 18.523], [4.248, 6.216, 20.03], [0.44, 3.564, 24.463], [5.994, 1.797, 20.396], [1.656, 10.188, 15.661], [4.386, 5.312, 24.1], [5.682, 10.56, 24.468], [8.88, 5.945, 18.175], [6.712, 8.897, 18.665], [2.921, 1.812, 22.701], [4.896, 4.318, 18.718], [4.386, 8.811, 24.1], [10.204, 5.156, 19.364], [1.466, 3.318, 20.839], [10.683, 1.625, 20.366], [2.917, 5.316, 22.703], [0.439, 7.062, 24.464], [2.805, 10.665, 18.957], [0.392, 1.818, 22.505], [4.387, 1.81, 24.098], [5.364, 3.02, 15.3], [9.014, 2.578, 19.696], [8.169, 1.81, 22.711], [6.082, 5.456, 20.368], [3.24, 3.563, 24.514], [3.24, 7.065, 24.519], [8.96, 6.967, 16.449], [9.254, 1.897, 14.154], [5.833, 0.753, 16.374], [6.92, 8.392, 16.105], [3.488, 3.579, 16.575], [2.479, 5.259, 18.59], [1.667, 5.071, 12.8], [10.191, 3.242, 11.768], [6.835, 2.324, 18.505], [3.889, 9.057, 16.038], [3.052, 3.266, 14.151], [8.386, 2.591, 18.276], [7.591, 3.849, 13.952], [3.169, 10.365, 15.706], [8.934, 1.417, 17.518], [1.194, 9.404, 18.398], [8.573, 3.927, 17.575], [8.433, 8.357, 16.024], [3.843, 0.485, 14.5], [10.222, 1.445, 15.247], [6.926, 10.427, 12.963], [4.045, 3.954, 15.18], [3.972, 5.563, 18.626], [4.432, 6.552, 17.556]]}, "run_times": ["melt and quench of 2 cells with the learned potential PET-MAD, 64 runs (168 atoms): 2,181 to 4,657 s each on 4 vCPUs (AMD EPYC, Intel Xeon).", "r²SCAN relaxation, 128 runs (168 atoms): 106 to 568 s each on 16 vCPUs (AMD EPYC, Intel Xeon).", "HSE06 single point, 4 runs (168 atoms): 390 to 736 s each on 16 vCPUs (AMD EPYC, Intel Xeon)."]}